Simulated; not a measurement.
{"material": "amorphous SiO₂/largely crystalline HfO₂ with an oxide layer of 50% Gd and 50% Zr", "family": "dipole layers between amorphous silica and largely crystalline hafnia", "design": {"dopant": "Gd", "codopant": "Zr", "share": 50}, "added_cations_1e14_per_cm2": {"Gd": 3.63, "Zr": 3.63}, "method": "Learned potentials made this structure. NEP89 quenched the two films, and PET-MAD relaxed them, and then, with every mass set to 25 u, melted the middle of the stack at 5000 K, held it at 3200 K for 4.5 ps, cooled it to 1400 K in 9 ps and then to 100 K, and relaxed it. r²SCAN in VASP at 420 eV (PAW, Γ point, dipole correction) then relaxed it for up to 12 steps, towards 0.12 eV/Å. Atoms tagged 0 stayed where the potentials put them, and those tagged 2 moved as one body. A threshold shift is the vacuum step of a blank, which is the same stack with a layer of HfO₂, less this stack's. The learned potential is poor for open 4f shells, so it melted Y in place of Gd, and only the DFT relaxation tells the two apart. There Gd is trivalent, with its 4f electrons held in the core, so their levels are left out of the gap. Our DFT code has no PAW file of Eu, Gd or Yb with 4f in the core, so VASP calculated these cells. The undoped ones are our DFT code's.", "check_against_measurements": {"summary": "This method missed its check against measured shifts twice. At first, against the stack with no layer, only three of La, Al, Y, Mg and Sc had the right sign, where four were asked. The blank was brought in after that, and Ti, Ta, Sr and three lanthanides were tried, the last with Y standing in for them in the melt. Differences between layers were then 0.32 V off (root mean square), where 0.25 was allowed and predicting no change gives 0.44. Against the blank, ten of the 11 shifts were too negative, and two of the three measured as positive weren't reproduced. The most negative shift was about twice the largest reported for it, and for the four new elements with negative measured shifts, differences were no better than predicting none. So the check supports a large change's direction, and not its size. Most measured doses are unknown, and two values are inferred from abstracts. The other elements, and the gap, thickness and energy, are unchecked.", "properties": {"threshold shift": {"bar": "missed, with differences between layers 0.32 V off, where 0.25 was allowed and predicting no change gives 0.44, and two of three measured positive shifts not reproduced", "least_change_taken_as_resolved": "0.75 V"}}}, "limits": "There is no silicon channel, gate metal or fixed charge, and the layer was put at the interface by hand. The potentials have no explicit long-range electrostatics. PET-MAD's energies favour large dipoles more than r²SCAN's do, so it probably exaggerates differences between layers. The slab's free faces can set its gap. The melt's height is fixed by an assumed volume for each oxide, which the added thickness mostly repeats.", "zero_of_the_shifts": "The blank only adds HfO₂ to HfO₂, which should shift nothing, yet its vacuum step lies 0.26 ± 0.05 V from that of the stack with no layer, for an unknown cause. So the zero of these shifts is unsure by about that much, and those from the blank were mostly more negative than the measured ones. This layer's mean shift is negative from the blank and positive from the stack with no layer, so the calculation doesn't show which way it moves a threshold.", "cells": 128, "threshold_shift_V": {"mean": -0.202, "standard_error": 0.063}, "added_thickness_angstrom": {"mean": 2.659, "standard_error": 0.024}, "slab_gap_r2SCAN_plus_HSE06_opening_eV": {"mean": 5.046, "standard_error": 0.055}, "energy_per_cation_from_crystalline_oxide_eV": {"mean": 0.105, "standard_error": 0.03}, "single_cells_shifts_V": [0.13, -0.41, -0.44, 0.59, -0.37, 0.74, -0.64, 0.2, 0.45, 0.55, -1.34, -0.36, -0.64, -0.01, 0.06, -0.51, -1.27, -1.43, 0.54, -0.18, -0.86, -0.15, -0.49, 0.14, -0.15, 0.69, -0.85, -1.13, -0.29, 1.28, 0.42, -0.83, -0.62, -0.79, -0.07, -1.02, -1.04, -0.27, -1.14, 0.33, -0.39, 0.05, -0.16, -1.52, 0.46, -0.13, -0.15, 0.43, -0.45, -0.55, 0.43, 0.32, 1.25, -1.0, 0.8, 0.63, -0.37, -0.63, -0.58, -0.34, 0.04, 0.1, -0.44, -0.81, -0.42, -0.81, -0.37, -0.4, -0.33, -1.01, 0.37, 0.87, 0.46, 0.51, -1.3, -1.24, -0.48, -0.3, -0.58, -1.13, -1.54, 1.16, 0.15, -0.05, -0.59, -0.65, 0.86, 0.8, -0.74, -0.33, 0.44, 0.1, 0.89, -0.51, -1.3, 0.15, -0.98, -0.06, -0.37, 0.34, -0.18, -2.2, -0.2, 0.18, 0.19, -0.41, 0.25, 0.92, -1.39, -1.16, 0.38, -1.23, 0.26, -0.89, 0.72, 1.26, -0.29, 0.94, -0.76, 1.13, -0.2, -1.0, 0.11, 0.26, 0.31, 0.93, 0.1, -1.3], "report": "Means over 128 cells, each ± its standard error. Learned potentials melted, quenched and relaxed them, and r²SCAN relaxed their middles further.\nThreshold shift from the blank: −0.20 ± 0.06 V. Single cells scatter by 0.71 V, with quartiles of −0.64, −0.24 and +0.32 V.\nThat is a dipole of −0.07 ± 0.02 D for each added cation, counted positive where the hafnia's side is positive.\nFrom the stack with no layer, the shift would be +0.06 ± 0.07 V. The check against measurements didn't settle which zero is better. The two zeros give opposite signs here.\nFormal ionic charges on the same atoms, with no electronic screening, would give −0.11 ± 0.29 V from the blank.\nMeasured with Gd alone, in other stacks: about −0.35 V from a cap of unknown dose, though +0.11 V without the gate's silicon overlayer (Caraveo-Frescas et al., Applied Physics Letters, 2012).\nNo measured shift was compared for Zr.\nGd: effective coordination number 5.3, with Gd–O bonds of 2.29 Å. Of its oxygens, 40% also bind Si and 57% Hf. Its depths have a standard deviation of 2.0 Å.\nZr: effective coordination number 5.0, with Zr–O bonds of 2.07 Å. Of its oxygens, 35% also bind Si and 56% Hf. Its depths have a standard deviation of 1.7 Å.\nAgainst the stack with no layer, Si–O–Si bridges change by −2.2 ± 0.2 a cell, and oxygens on just one Si by +4.5 ± 0.4. Against the blank, whose HfO₂ itself opens about two bridges, they change by −0.2 ± 0.2 and +0.4 ± 0.4.\nThickness added to the stack with no layer: +2.66 ± 0.02 Å. The melt was held 2.72 Å taller, by an assumed 37.5 Å³ for each added cation with its oxygen, so this thickness mostly repeats an input.\nGap of the whole slab: 5.05 ± 0.05 eV, against 5.09 in the blank. It is r²SCAN's mean of 3.97 eV, plus the 1.08 eV that HSE06 adds in 4 of the cells.\nIn r²SCAN the highest filled state lies 93% on O, with 26% in the two unmelted outer layers. In r²SCAN the lowest empty state lies 56% on Hf, 20% on Zr, 17% on O, with 49% in the two unmelted outer layers. A state's shares are of its weight inside VASP's PAW spheres, and another division would give other shares.\nEnergy to take in a cation from Gd₂O₃ (space group 206, relaxed in r²SCAN in VASP) and ZrO₂ (space group 14, relaxed in r²SCAN in VASP): +0.10 ± 0.03 eV. It includes what the fast quench leaves in the glass.\nThe learned potential is poor for open 4f shells, so it melted Y in place of Gd, and only the DFT relaxation tells the two apart. The undoped ones are our DFT code's.\nr²SCAN's root mean square force on the melted atoms was 0.26 eV/Å before it relaxed them. The largest force left in a cell has a median of 0.16 eV/Å, and is at most 1.48.", "run_times": ["melt and quench of 2 cells with the learned potential PET-MAD, 64 runs (166 atoms): 2,068 to 4,930 s each on 4 vCPUs (AMD EPYC, Intel Xeon).", "r²SCAN relaxation in VASP, 128 runs (166 atoms): 1,004 to 11,550 s each on 16 vCPUs (AMD EPYC, Intel Xeon).", "HSE06 single point in VASP, 4 runs (166 atoms): 1,607 to 2,056 s each on 16 vCPUs (AMD EPYC, Intel Xeon)."]}